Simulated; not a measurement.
{"formula": "Th3PN3", "space_group": "R-3", "property": "relaxed structure and formation energy", "method": {"name": "r²SCAN", "program": "our DFT code", "known_error": "On compounds other than oxides and halides in our tests, it missed measured formation enthalpies by 0.06 eV per atom and volumes by 1.6% on average. Its competing phases and elements may have used any of our builds. Put on one zero, their energies agreed within 0.13 meV per atom in nine of ten, but about one magnetic run in fifty ended in another state."}, "notes": ["A learned potential took the relaxation's first steps, and DFT finished it. No distortion of lower symmetry was looked for, except any that an order of spins or orbitals brings, so the crystal may be unstable against one.", "The values with spin–orbit coupling rest on a further run, with no atom moved. All the others leave it out. In our tests on ThN and ThTe, the coupling raised the formation energy by 0.01 eV per atom in our DFT code, but by 0.06 and 0.03 in VASP.", "The hull is built from a list of measured and predicted phases of these elements, in the same method. Most of those were relaxed by a learned potential and then loosely by DFT, which in a few left the potential's cell as it was.", "In our tests the cohesive energies of Th to Cm missed by up to 1 eV per atom.", "The formation energy is relative to fcc Th, black P (measured enthalpies usually start from red P or else from white P, which lies higher) and N₂ molecules.", "Our list of phases has no other structure of this formula, so none was compared.", "Thorium has no stable isotope, so this crystal is radioactive."], "caution": "Some of these results are doubtful; see the notes after them.", "structure": {"cell": {"a": 6.986, "c": 21.035}, "sites": [["Th", "18f", 0.0036, 0.3545, 0.4028], ["P", "6c", 0, 0, 0.1668], ["N", "18f", 0.0087, 0.3213, 0.6231]], "relaxed_in": "r²SCAN", "before_relaxation": {"source": "a calculated one from the Alexandria database", "space_group": "R-3", "cell": {"a": 6.998, "c": 20.959}, "sites": [["Th", "18f", 0.0037, 0.3548, 0.403], ["P", "6c", 0, 0, 0.1668], ["N", "18f", 0.0085, 0.3208, 0.6228]]}}, "values": {"formation_energy_eV_per_atom": -1.825, "energy_above_hull_meV_per_atom": 22, "cohesive_energy_eV_per_atom": 6.91, "band_gap_eV": 0.68, "gap_is_direct": false, "least_direct_gap_eV": 0.81, "density_g_per_cm3": 8.62, "volume_Å3_per_atom": 21.17, "magnetic_order": "none", "formation_energy_with_spin_orbit_eV_per_atom": -1.83, "band_gap_with_spin_orbit_eV": 0.69, "least_direct_gap_with_spin_orbit_eV": 0.75, "dimensions_of_bonding": 3, "is_polar": false, "nearest_neighbours_Å": {"Th–N": 2.37, "Th–P": 3.04}, "neighbours": {"Th": "4 N (1 at 2.37, 2 at 2.38 and 1 at 2.44 Å) and 2 P at 3.04 and 3.07 Å [distorted ThN₄P₂ trigonal prism]", "P": "6 Th (3 at 3.04 and 3 at 3.07 Å)", "N": "4 Th (1 at 2.37, 2 at 2.38 and 1 at 2.44 Å)"}, "shortest_distances_of_other_pairs_Å": {"Th–Th": 3.71}, "lowest_mixture_of_other_formulas": [{"formula": "Th3N4", "space_group": "R-3m", "share_of_atoms": 0.5, "formation_energy_eV_per_atom": -1.84, "structure_is_from": "the Materials Project"}, {"formula": "Th3P2N2", "space_group": "R-3m", "share_of_atoms": 0.5, "formation_energy_eV_per_atom": -1.853, "structure_is_from": "our own calculations"}], "energy_above_that_mixture_meV_per_atom": 22}, "notes_on_the_results": {"notes": ["With a gap as narrow as this crystal's, r²SCAN can put the wrong valley lowest, as it does in Ge.", "Through its 2 P and 4 N, Th shares edges with 8 Th, and corners with 6 Th (Th–N/P–Th 103 to 176°).", "The relaxed crystal is itself among the listed phases, one from Alexandria.", "No moments survive from a start with parallel spins.", "The band gap is indirect, from a point near k = (0.21, −0.07, 0.45) to Γ. At their nearest, the two edges' k-points lie 0.24 Å⁻¹ apart. The least direct gap lies at a point near k = (0.03, −0.01, 0.21). Here k is in the reciprocal axes of the conventional cell.", "At its size, the gap in r²SCAN is typically 20 to 40% too narrow, by our tests, and can be under half the real one."]}, "run_times": {"relaxation_and_ground_state": ["The learned potential PET-MAD, first guess at the structure, which DFT may not use (14 atoms): 15 s on 4 vCPUs (AMD EPYC).", "Our DFT code, r²SCAN single point, 3 runs (14 atoms): from 9 s (50 k-points) to 20 s (162 k-points) on 4 vCPUs (Intel Xeon), summing to 48 s.", "Our DFT code, r²SCAN single point (14 atoms, 200 k-points): 7 s on 16 vCPUs (AMD EPYC).", "Our DFT code, r²SCAN relaxation (14 atoms, 81 k-points, 6 steps): 8 s on 16 vCPUs (AMD EPYC).", "Our DFT code, r²SCAN single point with band energies (14 atoms, 98 k-points, bands at 89 k-points): 10 s on 16 vCPUs (AMD EPYC).", "Our DFT code, r²SCAN single point with band energies, 4 runs (14 atoms, 98 k-points): from 14 s (bands at 7 k-points) to 20 s (bands at 19 k-points) on 4 vCPUs, summing to 67 s.", "Our DFT code, r²SCAN+SOC single point with band energies (14 atoms, 50 k-points, bands at 12 k-points): 9 s on 16 vCPUs (AMD EPYC).", "Together these used 18 vCPU-minutes."]}}